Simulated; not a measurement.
{"material": "amorphous SiO₂/largely crystalline HfO₂ with an oxide layer of 50% In and 50% Nd", "family": "dipole layers between amorphous silica and largely crystalline hafnia", "design": {"dopant": "Nd", "codopant": "In", "share": 50}, "added_cations_1e14_per_cm2": {"In": 3.63, "Nd": 3.63}, "method": "Learned potentials made this structure. NEP89 quenched the two films, and PET-MAD relaxed them, and then, with every mass set to 25 u, melted the middle of the stack at 5000 K, held it at 3200 K for 4.5 ps, cooled it to 1400 K in 9 ps and then to 100 K, and relaxed it. r²SCAN in our DFT code at 500 eV (PAW, Γ point, dipole correction) then relaxed it for up to 12 steps, towards 0.12 eV/Å. Atoms tagged 0 stayed where the potentials put them, and those tagged 2 moved as one body. The undoped stacks' and crystalline oxides' values were calculated beforehand in our DFT code, with the same PAW files. A threshold shift is the vacuum step of a blank, which is the same stack with a layer of HfO₂, less this stack's. The learned potential is poor for open 4f shells, so it melted La in place of Nd, and only the DFT relaxation tells the two apart. There Nd is trivalent, with its 4f electrons held in the core, so their levels are left out of the gap.", "check_against_measurements": "This method missed its check: for six elements, differences between mean shifts were 0.32 V off, where 0.25 was allowed and predicting no change gives 0.44. That supports a large change's direction, and not its size. The other quantities are unchecked. No measured shift was compared for In. No measured shift was compared for Nd.", "limits": "There is no silicon channel, gate metal or fixed charge, and the layer was put at the interface by hand. The potentials have no explicit long-range electrostatics. PET-MAD's energies favour large dipoles more than r²SCAN's do, so it probably exaggerates differences between layers. The slab's free faces can set its gap. The melt's height is fixed by an assumed volume for each oxide, which the added thickness mostly repeats.", "note": "This is one small glass. Its step scatters from glass to glass by 0.6 to 1.2 V, depending on the layer, so only the mean of many is a prediction. A state's shares are as our DFT code divides it among the atoms, and another division would give other shares.", "caution": "Some of these results are doubtful; see the notes after them.", "zero_of_the_shifts": "The blank only adds HfO₂ to HfO₂, which should shift nothing, yet its vacuum step lies 0.26 ± 0.05 V from that of the stack with no layer, for an unknown cause. So the zero of these shifts is unsure by about that much, and those from the blank were mostly more negative than the measured ones.", "threshold_shift_of_all_cells_V": {"mean": -0.443, "standard_error": 0.072, "cells": 127, "mean_from_the_stack_with_no_layer": -0.181}, "r2SCAN": {"vacuum_step_hafnia_less_silica_eV": -0.741, "slab_gap_eV": 3.554, "highest_filled_state_shares": {"Si": 0.0, "O": 0.95, "Hf": 0.04, "In": 0.0, "Nd": 0.0}, "lowest_empty_state_shares": {"Si": 0.04, "O": 0.57, "Hf": 0.03, "In": 0.32, "Nd": 0.03}, "threshold_shift_V": -1.091, "largest_force_left_eV_per_angstrom": 0.101, "dopants": {"In": {"effective_coordination_number": 4.4, "oxygen_bond_angstrom": 2.095, "share_of_its_oxygens_on_Si": 0.24, "share_of_its_oxygens_on_Hf": 0.65}, "Nd": {"effective_coordination_number": 6.38, "oxygen_bond_angstrom": 2.43, "share_of_its_oxygens_on_Si": 0.5, "share_of_its_oxygens_on_Hf": 0.59}}, "Si_O_Si_bridges": 42, "oxygens_on_one_Si": 12, "O_O_bonds": 0}, "structure_from_the_learned_potentials": {"cell_angstrom": [10.5, 10.5, 29.0], "elements": "Si O O O O Si O Si O O O O O O O O Si O O O O Si Si O Si Si Si Si O O O O O O O O O Si O O O Si Si O O O Si O Si Si Si Si O O Si O O O O O O O Si Si O O Si Si O Si O O Hf O O O Hf O O Hf O Hf Hf Hf O O O Hf Hf Hf O O O O O O O O O O O Hf O Hf Hf O O O Hf Hf O Hf O Hf O O O O O Hf Hf O O O O O Hf O O O O Hf Hf O Hf O O O O O O O Hf Hf O O O O In O In O O O O O Nd In O Nd O In Nd Nd", "tags": "11111001100110100000000001110111011111111100100110011011011010110000000121211111112121121212121212212222112111111121222221222111221221112222122211111111111111111111", "positions_angstrom": [[9.913, 10.048, 10.798], [6.199, 4.042, 11.52], [8.129, 3.233, 9.868], [2.82, 6.344, 11.736], [3.905, 10.394, 10.264], [8.188, 0.898, 6.694], [1.486, 5.811, 5.046], [3.679, 10.347, 11.915], [1.354, 2.804, 13.434], [5.612, 6.841, 7.042], [10.018, 4.666, 8.305], [9.27, 3.929, 13.299], [0.414, 5.561, 12.114], [2.063, 1.444, 7.666], [9.002, 8.92, 10.08], [3.98, 1.221, 5.717], [5.26, 0.381, 6.288], [0.76, 6.857, 7.361], [5.217, 0.581, 7.888], [10.128, 4.132, 5.798], [8.543, 2.496, 7.021], [6.962, 6.324, 7.841], [1.515, 7.2, 5.955], [6.756, 0.891, 5.882], [4.861, 9.972, 8.996], [1.766, 5.332, 11.162], [9.381, 2.228, 10.128], [1.045, 4.706, 16.472], [9.312, 0.175, 5.72], [3.358, 1.436, 12.275], [8.419, 5.459, 11.225], [2.3, 3.782, 11.242], [3.102, 7.544, 6.168], [10.262, 9.768, 12.343], [4.918, 9.592, 12.569], [2.364, 9.518, 12.547], [6.298, 9.445, 9.619], [10.27, 2.647, 12.981], [0.861, 10.371, 10.041], [10.378, 1.881, 8.888], [6.671, 5.449, 9.227], [5.471, 4.622, 12.881], [1.259, 4.335, 5.759], [4.125, 8.691, 8.303], [1.464, 5.715, 9.645], [7.865, 5.227, 6.975], [2.407, 1.551, 6.035], [8.734, 6.222, 13.768], [9.358, 5.423, 12.533], [0.943, 5.465, 8.182], [9.067, 4.085, 7.054], [7.777, 9.147, 9.009], [5.31, 6.202, 12.723], [0.387, 9.993, 7.585], [0.975, 9.552, 13.445], [6.491, 1.073, 18.068], [1.448, 0.438, 5.339], [8.864, 0.805, 10.718], [3.987, 3.865, 13.203], [7.754, 7.709, 8.273], [10.306, 2.722, 11.37], [8.077, 10.421, 8.04], [7.316, 4.558, 10.434], [2.786, 2.923, 12.538], [0.643, 8.482, 5.402], [5.111, 9.277, 5.963], [0.287, 9.986, 5.961], [4.492, 8.036, 6.846], [2.027, 2.975, 5.302], [0.948, 0.635, 8.586], [1.867, 4.512, 7.262], [6.318, 4.319, 14.274], [8.626, 9.807, 22.416], [3.8, 0.814, 18.282], [4.746, 9.8, 23.902], [6.197, 4.401, 18.111], [10.427, 1.178, 19.829], [4.578, 7.264, 15.102], [1.213, 8.139, 18.273], [2.367, 6.465, 18.792], [0.974, 6.359, 20.215], [5.178, 8.063, 19.8], [0.792, 1.046, 23.513], [2.437, 9.736, 18.761], [7.511, 1.058, 22.133], [7.562, 6.086, 16.265], [0.698, 8.075, 14.087], [6.043, 1.053, 23.526], [8.192, 4.557, 15.199], [3.384, 6.291, 22.422], [6.242, 2.775, 20.049], [1.937, 9.793, 23.94], [3.686, 2.734, 20.12], [4.746, 6.295, 23.904], [3.678, 6.315, 20.342], [1.938, 6.291, 23.941], [8.985, 2.823, 20.301], [7.191, 6.307, 23.954], [1.941, 2.792, 23.94], [8.952, 6.38, 20.243], [4.796, 4.551, 21.939], [0.794, 8.044, 23.517], [4.792, 1.048, 21.941], [0.793, 4.544, 23.516], [2.723, 2.587, 18.196], [0.958, 9.865, 20.14], [4.749, 2.803, 23.896], [9.082, 1.204, 18.337], [7.692, 2.868, 18.588], [10.247, 8.087, 19.8], [0.989, 2.945, 19.57], [5.134, 1.03, 19.832], [3.479, 4.724, 18.368], [10.268, 4.64, 19.806], [10.039, 1.058, 21.929], [1.305, 0.859, 18.091], [10.043, 8.052, 21.934], [4.796, 8.043, 21.944], [9.996, 9.807, 23.887], [6.042, 4.553, 23.528], [8.629, 6.307, 22.422], [10.156, 4.863, 15.678], [7.514, 8.055, 22.136], [7.192, 2.805, 23.948], [7.188, 9.805, 23.946], [9.057, 8.097, 18.103], [5.003, 4.535, 19.817], [6.134, 6.258, 19.944], [2.265, 1.044, 22.125], [9.997, 6.302, 23.895], [7.799, 2.9, 16.342], [8.627, 2.808, 22.418], [3.382, 9.794, 22.423], [8.904, 9.765, 20.154], [7.743, 9.781, 18.411], [3.708, 9.784, 20.331], [10.04, 4.555, 21.933], [2.269, 8.042, 22.132], [7.514, 4.56, 22.138], [2.265, 4.543, 22.127], [8.855, 4.516, 18.38], [9.999, 2.803, 23.889], [6.045, 8.051, 23.531], [3.382, 2.795, 22.418], [6.5, 8.176, 18.171], [6.261, 9.857, 19.977], [4.135, 2.925, 16.647], [8.526, 10.09, 16.238], [5.775, 1.837, 16.21], [1.0, 0.021, 14.713], [7.648, 6.322, 18.441], [1.376, 3.127, 16.681], [3.713, 8.034, 18.373], [7.672, 8.718, 13.931], [5.99, 0.969, 14.461], [0.835, 5.285, 17.992], [10.333, 1.297, 16.197], [7.813, 0.224, 14.246], [9.453, 1.538, 13.832], [9.21, 7.842, 15.532], [2.303, 5.53, 15.849], [5.793, 8.03, 13.582], [2.691, 6.876, 13.844], [4.814, 5.239, 16.286]]}, "structure_after_r2SCAN": {"cell_angstrom": [10.5, 10.5, 29.0], "elements": "Si O O O O Si O Si O O O O O O O O Si O O O O Si Si O Si Si Si Si O O O O O O O O O Si O O O Si Si O O O Si O Si Si Si Si O O Si O O O O O O O Si Si O O Si Si O Si O O Hf O O O Hf O O Hf O Hf Hf Hf O O O Hf Hf Hf O O O O O O O O O O O Hf O Hf Hf O O O Hf Hf O Hf O Hf O O O O O Hf Hf O O O O O Hf O O O O Hf Hf O Hf O O O O O O O Hf Hf O O O O In O In O O O O O Nd In O Nd O In Nd Nd", "tags": "11111001100110100000000001110111011111111100100110011011011010110000000121211111112121121212121212212222112111111121222221222111221221112222122211111111111111111111", "positions_angstrom": [[9.95, 10.159, 10.824], [6.597, 4.414, 11.657], [8.254, 3.344, 9.901], [3.25, 6.708, 11.488], [3.969, 10.531, 10.223], [8.188, 0.898, 6.694], [1.486, 5.811, 5.046], [3.903, 10.633, 11.862], [1.746, 3.11, 13.296], [5.612, 6.841, 7.042], [10.018, 4.666, 8.305], [9.756, 4.376, 13.184], [0.809, 5.963, 11.956], [2.063, 1.444, 7.666], [8.97, 9.065, 10.133], [3.98, 1.221, 5.717], [5.26, 0.381, 6.288], [0.76, 6.857, 7.361], [5.217, 0.581, 7.888], [10.128, 4.132, 5.798], [8.543, 2.496, 7.021], [6.962, 6.324, 7.841], [1.515, 7.2, 5.955], [6.756, 0.891, 5.882], [4.861, 9.972, 8.996], [2.166, 5.665, 11.051], [9.532, 2.372, 10.133], [1.637, 5.492, 16.09], [9.312, 0.175, 5.72], [3.74, 1.738, 12.161], [8.826, 5.672, 10.982], [2.732, 4.124, 11.196], [3.102, 7.544, 6.168], [10.396, 9.893, 12.337], [5.012, 9.699, 12.534], [2.53, 9.945, 12.48], [6.293, 9.436, 9.617], [10.677, 3.06, 12.794], [0.89, 10.4, 10.033], [10.385, 1.885, 8.842], [6.756, 5.508, 9.255], [5.85, 4.888, 13.013], [1.259, 4.335, 5.759], [4.125, 8.691, 8.303], [1.64, 5.794, 9.547], [7.865, 5.227, 6.975], [2.407, 1.551, 6.035], [9.023, 6.688, 13.435], [9.751, 5.818, 12.308], [0.943, 5.465, 8.182], [9.067, 4.085, 7.054], [7.774, 9.154, 9.01], [5.586, 6.478, 13.136], [0.387, 9.993, 7.585], [1.17, 9.798, 13.359], [7.142, 1.914, 17.714], [1.448, 0.438, 5.339], [9.019, 1.004, 10.853], [4.424, 4.068, 13.188], [7.754, 7.709, 8.273], [10.598, 3.015, 11.185], [8.077, 10.421, 8.04], [7.598, 4.757, 10.428], [3.208, 3.239, 12.464], [0.643, 8.482, 5.402], [5.111, 9.277, 5.963], [0.287, 9.986, 5.961], [4.492, 8.036, 6.846], [2.027, 2.975, 5.302], [0.948, 0.635, 8.586], [1.867, 4.512, 7.262], [6.778, 4.611, 14.371], [9.401, 10.635, 22.044], [4.453, 1.632, 17.916], [5.52, 10.628, 23.53], [6.835, 5.033, 17.669], [11.154, 1.974, 19.469], [4.976, 8.101, 15.093], [1.91, 8.943, 17.931], [3.076, 7.282, 18.452], [1.691, 7.156, 19.86], [5.878, 8.88, 19.437], [1.566, 1.874, 23.14], [3.144, 10.546, 18.396], [8.286, 1.886, 21.76], [8.05, 6.867, 15.947], [1.133, 8.278, 13.916], [6.818, 1.881, 23.154], [8.802, 5.268, 15.056], [4.158, 7.119, 22.049], [6.971, 3.585, 19.738], [2.711, 10.621, 23.568], [4.4, 3.557, 19.712], [5.52, 7.123, 23.531], [4.411, 7.131, 19.974], [2.713, 7.118, 23.568], [9.723, 3.644, 19.925], [7.966, 7.135, 23.582], [2.715, 3.62, 23.567], [9.678, 7.189, 19.882], [5.57, 5.378, 21.566], [1.568, 8.872, 23.145], [5.566, 1.876, 21.568], [1.567, 5.371, 23.144], [3.339, 3.374, 17.779], [1.705, 10.684, 19.794], [5.523, 3.63, 23.523], [9.758, 1.957, 18.021], [8.39, 3.636, 18.256], [10.972, 8.894, 19.439], [1.693, 3.753, 19.207], [5.819, 1.857, 19.45], [4.166, 5.56, 17.982], [10.978, 5.448, 19.42], [10.813, 1.886, 21.557], [1.952, 1.643, 17.697], [10.818, 8.88, 21.561], [5.57, 8.871, 21.572], [10.77, 10.635, 23.515], [6.817, 5.381, 23.156], [9.404, 7.134, 22.049], [10.712, 5.842, 15.401], [8.288, 8.883, 21.764], [7.966, 3.632, 23.576], [7.963, 10.632, 23.573], [9.754, 8.841, 17.747], [5.707, 5.303, 19.421], [6.828, 7.021, 19.523], [3.04, 1.871, 21.752], [10.772, 7.129, 23.522], [8.682, 3.5, 16.037], [9.402, 3.635, 22.045], [4.156, 10.622, 22.051], [9.65, 10.56, 19.791], [8.412, 10.59, 18.073], [4.442, 10.614, 19.958], [10.815, 5.383, 21.56], [3.044, 8.87, 21.759], [8.288, 5.388, 21.765], [3.04, 5.371, 21.754], [9.51, 5.331, 18.001], [10.774, 3.631, 23.517], [6.819, 8.878, 23.158], [4.156, 3.623, 22.046], [7.193, 8.981, 17.841], [6.967, 10.691, 19.621], [4.651, 3.691, 16.252], [9.005, 10.788, 16.024], [6.395, 2.725, 15.851], [1.045, 0.159, 14.693], [8.342, 7.134, 18.107], [1.831, 3.889, 16.306], [4.408, 8.859, 18.043], [8.147, 9.284, 13.779], [6.431, 1.558, 14.24], [1.549, 6.085, 17.624], [10.842, 1.964, 15.932], [8.243, 0.797, 14.085], [9.919, 1.942, 13.635], [9.757, 8.514, 15.327], [2.919, 6.182, 15.375], [6.331, 8.501, 13.66], [3.314, 7.624, 13.52], [5.363, 5.988, 15.961]]}, "notes_on_the_results": {"known_limit": "Where our DFT code holds a lanthanide's 4f shell in the core, it uses pslibrary's PAW files with an added f projector. That projector was set by agreement with VASP, so a repeat in VASP isn't wholly independent. "}, "run_times": ["melt and quench of 2 cells with the learned potential PET-MAD, 64 runs (164 atoms): 2,757 to 4,960 s each on 4 vCPUs (AMD EPYC, Intel Xeon).", "r²SCAN relaxation in our DFT code, 127 runs (164 atoms): 118 to 1,465 s each on 16 vCPUs (AMD EPYC, Intel Xeon).", "HSE06 single point in our DFT code, 4 runs (164 atoms): 840 to 1,235 s each on 16 vCPUs (Intel Xeon)."]}